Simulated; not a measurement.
{"formula": "KSbS2", "space_group": "C2/c", "property": "lattice thermal conductivity", "of": {"temperature_K": 600}, "method": {"name": "the phonons' Boltzmann equation with three-phonon, four-phonon and isotope scattering, and wave-like tunnelling between branches, on forces from r²SCAN+rVV10", "program": "The DFT code, phono3py 4.13 and FourPhonon 1.3, with our own scripts for the force constants", "known_error": "In our tests near 300 K, some in PBEsol, crystals that were too anharmonic for this method or had imaginary modes came out at 0.3 to 4 times the measured value."}, "notes": ["The crystal is taken as perfectly ordered, and any mixing of its elements on one kind of site, as in a solid solution, would usually lower the conductivity, and greatly if their masses differ widely.", "Wavevectors q are in the reciprocal axes of the conventional cell.", "The values leave out spin–orbit coupling.", "The remaining notes are on the crystal's structure and ground state.", "The gap in r²SCAN+rVV10 is typically 20 to 30% too narrow, by our tests."], "caution": "Some of these results are doubtful; see the notes after them.", "values": {"conductivity_W_per_m_K": null}, "structure": {"cell": {"a": 8.845, "b": 8.908, "c": 6.871, "beta": 122.15}, "sites": [["K", "4e", 0, 0.14, 0.25], ["Sb", "4e", 0, 0.5962, 0.25], ["S", "8f", 0.2037, 0.425, 0.2235]], "relaxed_in": "r²SCAN+rVV10", "starting_structure": "a calculated one from the Materials Project"}, "ground_state": {"method": "r²SCAN+rVV10", "program": "dft", "energy_above_hull_meV_per_atom": 0, "magnetic_order": "none"}, "notes_on_the_results": {"notes": ["The conductivity isn't settled, since in displacements as large as thermal motion's at 600 K the cubic forces are 30.8% of the harmonic ones, and we trust force constants of the lattice at rest only up to 30%. The fitted force constants give no imaginary phonon.", "Its phonons' widths are on average 9.3% of their frequencies, where we trust this perturbation theory only up to 8%. The solution itself came to 0.91 W/(m K), as a mean over directions. That and the figures below may be far off, and count as no values. In our tests, crystals that were too anharmonic mostly came out at 0.4 to 0.9 times their measured conductivities, but CuI at 4 times. The force constants were fitted to the forces in 178 randomly displaced supercells, with Born charges found by perturbation theory with r²SCAN.", "By direction, the solution came to 1.00 W/(m K) along a, 0.68 along b and 1.20 along c, and its principal values are 0.68, 0.85 and 1.20. The lowest lies along b.", "The heat capacity is 1.42 MJ/(m³ K). In displacements as large as classical thermal motion's, the cubic forces are 31% of the harmonic ones. The strongest bonds set that figure, which says little of a loosely held atom. Over all the modes, most of which carry little heat, the phonons' widths are on average 9.3% of their frequencies. Four-phonon collisions make 18% of the scattering of those that carry the heat.", "Half of the heat is carried by phonons below 33 cm⁻¹, and nine tenths below 146, in a spectrum that reaches 345 and whose widest gap runs from 267 to 294. Half is carried by free paths of over 6.7 nm, in modes that hold 1.9% of the heat capacity. Half is carried by phonons that are faster than 1.8 km/s, and half by those that live longer than 3.8 ps. These medians follow whichever modes still carry the heat, so more scattering can raise them.", "By frequency, in steps of 20 cm⁻¹ from zero, the shares of the heat are 24, 37, 10, 5, 6, 4, 3, 2, 2 and 2%, with 4% above 200. By branch, counted from the lowest at each wavevector, the first 6 carry 31, 20, 19, 1, 5 and 4%, and the other 18 together 21%.", "These are the 8 modes with the largest shares of the heat on this mesh of 1,386 wavevectors, each with its number of equivalent wavevectors, its frequency, speed and lifetime, and their joint share: branch 3 at q = (1/9, 0, −1/11), ×2, 20 cm⁻¹, 4.1 km/s, 28 ps, 2.9%; branch 3 at q = (1/9, 0, 0), ×2, 17 cm⁻¹, 3.4 km/s, 25 ps, 1.9%; branch 3 at q = (0, 1/7, 1/11), ×4, 24 cm⁻¹, 4.0 km/s, 7.8 ps, 1.5%; branch 3 at q = (0, 1/7, 0), ×2, 14 cm⁻¹, 2.5 km/s, 25 ps, 1.2%; branch 3 at q = (1/9, 1/7, −1/11), ×4, 24 cm⁻¹, 3.2 km/s, 9.0 ps, 1.1%; branch 2 at q = (0, 0, 1/11), ×2, 11 cm⁻¹, 2.1 km/s, 37 ps, 1.1%; branch 1 at q = (1/9, 1/7, 0), ×4, 9 cm⁻¹, 1.4 km/s, 42 ps, 1.0%; branch 3 at q = (0, 0, 1/11), ×2, 23 cm⁻¹, 4.2 km/s, 7.9 ps, 0.9%. The modes nearest Γ also stand for the longer waves that the mesh misses, so their shares, and those of the lowest frequencies, depend on the mesh. The four-phonon rates are sampled at random, so the lifetime and share of a mode that is scattered mostly that way can be far off.", "It would be 18% higher without four-phonon scattering, the same with one isotope of each element, and the same by relaxation times, which treat every collision as resisting the flow. Tunnelling between modes gives 23% of it, or 0.21 W/(m K), which is left out of the shares of the heat above. Our own correction for the longest sound waves, which phono3py's mesh samples poorly, gives 7% of the conductivity. In grains of 100 nm, whose walls scatter every phonon, it is 0.82 W/(m K), or 90% as much. That includes 0.21 W/(m K) of tunnelling, which was calculated again with the walls' scattering added to the modes' widths. Of the heat in those grains, tunnelling aside, half is carried below 37 cm⁻¹ and nine tenths below 159, and the lowest three branches carry 66%. With tunnelling, the conductivity within such a grain is 0.91 W/(m K) along a, 0.61 along b and 1.07 along c. Tunnelling isn't calculated again for the mean values without four-phonon scattering and with one isotope of each element, but is held at 0.21 W/(m K).", "By the fitted force constants, the lowest optical mode at Γ is 52 cm⁻¹, with 90% of its kinetic energy on Sb; and the lowest mode of the waves that double the cell, at the zone-boundary point q = (1, 0, 0), is 23 cm⁻¹, with 52% of its kinetic energy on Sb, 32% on S and 15% on K. Under 40 cm⁻¹ the fit can be off by tens of cm⁻¹, and can hide a weak instability. A mode can be low because its atoms are heavy, so these shares needn't show which atom is held most loosely.", "At 600 K its phonons are strongly damped. Heat then also shifts their frequencies, which is left out, and can change the value by a third or more.", "A separate calculation of its harmonic spectrum, by frozen waves, found no imaginary mode at its own wavevectors."]}, "run_times": {"this_property": ["Drawing of randomly displaced supercells: 1 s on 4 vCPUs (AMD EPYC).", "r²SCAN+rVV10 single point, 170 runs: from 6 s (24 atoms, 12 k-points) to 17 s (40 atoms, 16 k-points) on 16 vCPUs (AMD EPYC), summing to 25 min.", "r²SCAN+rVV10 single point, 12 runs (24 atoms, 9 k-points): 13 to 16 s each on 4 vCPUs (AMD EPYC), summing to 2.9 min.", "r²SCAN DFPT permittivity and Born charges with their ground state (8 atoms, 75 k-points, further k-points of its own for the field's response): 20 s on 16 vCPUs (AMD EPYC).", "phono3py and FourPhonon, phonon Boltzmann transport with three-phonon scattering and randomly sampled four-phonon processes, after a fit of force constants to given forces (8 atoms, 1,386 three-phonon q-points): 5.0 min on 16 vCPUs (Intel Xeon).", "Together these used 8.3 vCPU-hours."]}}